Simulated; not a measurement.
{"formula": "NaV2O5", "space_group": "Pmmn", "property": "the electronic and static permittivities, Born charges and optical vibrations at Γ", "method": {"name": "the dielectric response, starting from the crystal as relaxed in BLYP", "program": "our DFT code", "run_in": "BLYP", "as_run": ["Our DFT code calculated the response to a field and the vibrations at Γ by perturbation theory in BLYP, for the relaxed crystal, in its magnetic order and averaged over that order's domains."], "by_quantity": ["birefringence: BLYP, of the electrons alone, at long wavelengths; in size", "refractive index: BLYP, of the electrons alone, at long wavelengths"], "in_general": "Perturbation theory gives the electronic permittivity and, except in most magnets, the Born charges. Where it can't take the ground state's functional, another stands in. Harmonic vibrations give the ions' part. Against measurements, r²SCAN's electronic permittivity was typically 5% off (HSE06's 2%), at worst 31% high or 66% low, and the top frequency 3%. Across 120 crystals, r²SCAN's static permittivity was typically 4% off below 20, and 21% above. Our DFT code gives the electrons' response and force constants. A repeat uses VASP. Our own scripts take slopes where runs give only forces or Berry phases, impose symmetry and sum rules, find the modes, and apply Gonze and Lee's formulas.", "caveats": ["In our tests r²SCAN's ε∞ was 7% above measurement in GaAs, but 29% in Cu₂O, whose band edge has d states."]}, "notes": ["Our DFT code calculated the response to a field and the vibrations at Γ by perturbation theory in BLYP, for the relaxed crystal, in its magnetic order and averaged over that order's domains."], "caution": "Some of these results are doubtful; see the notes after them.", "values": {"electronic_permittivity": 6.78, "static_permittivity": 11.8, "refractive_index": 2.605, "birefringence": 1.399, "lowest_optical_vibration_at_Γ_in_cm⁻¹": 71, "highest_vibration_at_Γ_without_the_longitudinal_shift_in_cm⁻¹": 971, "highest_vibration_at_Γ_with_the_longitudinal_shift_in_cm⁻¹": 1011}, "structure": {"origin_choice": 2, "cell": {"a": 3.617, "b": 11.495, "c": 5.202}, "sites": [["Na", "2a", 0.25, 0.25, 0.1241], ["V", "4e", 0.25, 0.6013, 0.407], ["O", "2b", 0.25, 0.75, 0.5382], ["O", "4e", 0.25, 0.0719, 0.4792], ["O", "4e", 0.25, 0.6222, 0.0978]], "relaxed_in": "BLYP", "starting_structure": "a measured one from the Crystallography Open Database"}, "notes_on_the_results": {"notes": ["Electronic permittivity ε∞, with the ions held: 7.19 along a, 10.04 along b and 3.13 along c, with a mean of 6.78. Well below the gap and above the vibrations, the mean gives a refractive index of 2.605, and the birefringence is 1.399. In BLYP, whose gaps are usually too narrow, the least direct gap is only 0.74 eV, so the index and the figures that follow from it may be too large. In our tests r²SCAN's ε∞ was 7% above measurement in GaAs, but 29% in Cu₂O, whose band edge has d states.", "Born charges in e, as means over directions: Na +1.11 (principal values +0.74, +1.09 and +1.50), V +3.23 (principal values +1.96, +3.42 and +4.31), O1 −0.36 (principal values −1.01, −0.87 and +0.78), O2 −2.55 (principal values −3.80, −3.41 and −0.42), O3 −1.06 (principal values −2.10, −0.62 and −0.46).", "Static permittivity, with the ions free and the cell held: 13.0 along a, 16.0 along b and 6.48 along c, with a mean of 11.8. Of the 5.03 that the ions add to the mean, 1.37 comes from the vibration at 530 cm⁻¹ (kinetic energy 75% O and 25% V), 1.12 from that at 453 cm⁻¹ (73% O and 27% V) and 0.83 from that at 145 cm⁻¹ (82% Na and 11% O). The lowest vibration that adds 0.1 or more is at 97 cm⁻¹ (87% Na), and adds 0.58. The polar vibrations' mean frequency, weighted by what each adds and taken over inverse squares, is 188 cm⁻¹.", "Optical vibrations at Γ, without the longitudinal shift, run from 71 to 971 cm⁻¹, and number 45. The lowest one's kinetic energy is 52% O and 48% V, and the highest one's 74% O and 26% V. With the field that a long polar wave brings, the highest frequency in any direction is 1011 cm⁻¹."], "on_the_method": {"caveats": ["In BLYP, whose gaps are usually too narrow, the least direct gap is only 0.74 eV, so the index and the figures that follow from it may be too large."]}}, "run_times": {"this_calculation": ["Our DFT code, BLYP DFPT Γ-point phonons, permittivity and Born charges with their ground state (32 atoms, 108 k-points, 432-point k-mesh for the field's response in a reduced basis, spin-polarised): 2.1 h on 32 vCPUs (Intel Xeon)."]}}